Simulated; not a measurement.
{"formula": "Zr2Cu2In", "space_group": "Cmmm", "property": "orbital make-up of the electronic states", "method": {"name": "r²SCAN, with Löwdin's projections of the states", "program": "our DFT code", "known_error": "In our tests on 61 crystals, our DFT code and VASP agreed within 0.05 eV on a centre and 1 point on a share nine times in ten, but another choice of orbitals often changes a share by 10 to 60% of itself, and typically moves a centre by 0.1 eV, or by 0.3 for an early metal's d and 0.7 for a metal's p."}, "notes": ["Our DFT code projects the states on free atoms' orbitals, made orthogonal by Löwdin's method, and our own script averages over energy, so counts and shares are approximate.", "A shell's centre is the mean energy of the middle 80% of its filled states, over all its element's atoms, and its marks are the means around their 10% and 90% points. Its count includes its share of the bonds, so a formally empty shell has one too.", "Energies are from the Fermi level, and states are counted down to −12 eV, or −17 for Zr 4d, In 5s and In 5p. A shell may have gaps between its marks, so its centre is a mean and needn't be a level. Weight in a distant band can pull a mark far out, and the centre too.", "Densities of states are of both spins, and are converged to about 5%, except beside narrow peaks and in dips. Those at the Fermi level are averaged over about 0.1 eV, so beside a steep edge they take in its tail.", "The rest of the states lies in shells that aren't named, such as most elements' outer s, or in no orbital, as between the atoms. Most metals' empty p shells aren't projected on, so their neighbours' counts and shares take in part of that weight.", "These states are calculated without spin–orbit coupling, which would split In 5p."], "caution": "The crystal's structure or ground state is in some doubt; see the notes after the results.", "structure": {"cell": {"a": 4.126, "b": 13.363, "c": 3.288}, "sites": [["Zr", "4i", 0, 0.1337, 0], ["Cu", "4j", 0, 0.3004, 0.5], ["In", "2c", 0.5, 0, 0.5]], "relaxed_in": "r²SCAN", "starting_structure": "a calculated one, made by putting other elements into a structure from the Materials Project or the Crystallography Open Database and relaxing it with the learned potential PET-OMat"}, "values": {"filled_shells": {"Zr 4d": {"electrons_per_atom": 3.2, "centre_eV": -1.99, "lower_mark_eV": -4.9, "upper_mark_eV": -0.3}, "Cu 3d": {"electrons_per_atom": 9.6, "centre_eV": -3.6, "lower_mark_eV": -4.4, "upper_mark_eV": -2.7}, "In 5s": {"electrons_per_atom": 1.2, "centre_eV": -6.08, "lower_mark_eV": -8.0, "upper_mark_eV": -2.6}, "In 5p": {"electrons_per_atom": 2.5, "centre_eV": -2.55, "lower_mark_eV": -5.8, "upper_mark_eV": -0.6}}, "states_at_the_fermi_level_per_eV_per_atom": 0.53, "mean_states_per_eV_per_atom_in_ranges_from_the_fermi_level": {"−1.5 to 0 eV": 0.68, "−0.3 to 0 eV": 0.48, "0 to 0.3 eV": 0.61, "0 to 1.5 eV": 0.6}, "shares_at_the_fermi_level_percent": {"Zr 4d": 65, "In 5p": 13, "Cu 3d": 7, "In 5s": 2, "the rest": 13}, "states_at_the_fermi_level_per_eV_per_atom_of_its_element": {"Zr 4d": 0.86, "Cu 3d": 0.097, "In 5s": 0.04, "In 5p": 0.34}}, "ground_state": {"method": "r²SCAN", "program": "our DFT code", "energy_above_hull_meV_per_atom": 46, "magnetic_order": "antiferromagnetic"}, "notes_on_the_results": {"notes": ["Within 1.5 eV of the Fermi level the density of states, per eV and atom and averaged over about 0.1 eV, is highest (1.11) at −0.50 eV. It stays above half of that from −1.18 to −0.23 eV. Within 1.5 eV of the Fermi level it is lowest (0.21) at +0.90 eV.", "The remaining notes are on the crystal's structure and ground state.", "The crystal lies 46 meV per atom above another structure of this formula, one from OQMD in space group P4_2/mnm.", "DFT often gives a metal weak moments that the real one lacks, so this one's may not be real."]}, "run_times": {"this_property": ["Our DFT code, r²SCAN single point with density of states (10 atoms, 297 k-points, 1,600-point k-mesh for the density of states, spin-polarised): 35 s on 16 vCPUs (AMD EPYC)."]}}